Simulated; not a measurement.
{"formula": "C10H6N8", "space_group": "P2_1/c", "property": "band gap", "method": {"name": "HSE06, without phonons or spin–orbit coupling, but for the values that name the coupling", "program": "dft", "known_error": ""}, "values": {"band_gap_eV": 2.63, "gap_type": "direct", "valence_top_at": "Γ", "conduction_bottom_at": "Γ", "least_direct_gap_eV": 2.63, "band_gap_with_spin_orbit_eV": 2.63}, "structure": {"cell": {"a": 3.67, "b": 10.077, "c": 13.058, "beta": 96.42}, "sites": [["C", "4e", 0.0778, 0.1058, 0.4522], ["C", "4e", 0.173, 0.2271, 0.3966], ["C", "4e", 0.2144, 0.0492, 0.8897], ["C", "4e", 0.3499, 0.0579, 0.7948], ["C", "4e", 0.3876, 0.1844, 0.7555], ["H", "4e", 0.1741, 0.5462, 0.4259], ["H", "4e", 0.4316, 0.5291, 0.2542], ["H", "4e", 0.4933, 0.2002, 0.6819], ["N", "4e", 0.107, 0.6193, 0.9655], ["N", "4e", 0.1255, 0.1566, 0.9416], ["N", "4e", 0.1864, 0.5112, 0.9168], ["N", "4e", 0.2991, 0.2073, 0.3058]], "relaxed_in": "r²SCAN+rVV10", "starting_structure": "a measured one from the Crystallography Open Database"}, "ground_state": {"method": "r²SCAN+rVV10", "program": "dft", "energy_above_hull_meV_per_atom": 359, "band_gap_eV": 1.36, "magnetic_order": "none"}, "notes_on_the_results": {"notes": ["Spin–orbit coupling doesn't change the gap in r²SCAN on this structure, and so is taken not to change HSE06's.", "The remaining notes are on the crystal's structure and ground state.", "Its volume ends 6% smaller than in the measured structure from which it began. The calculation leaves out thermal and zero-point expansion."]}, "run_times": {"this_property": ["HSE06 single point with band energies (48 atoms, 32 k-points, bands at 5 k-points): 44 s on 32 vCPUs (AMD EPYC).", "r²SCAN single point, 2 runs (48 atoms): 7 s (24 k-points) and 10 s (80 k-points) on 16 vCPUs (AMD EPYC).", "r²SCAN single point with band energies, 2 runs (48 atoms, 24 k-points): 8 s (bands at 15 k-points) and 15 s (bands at 60 k-points) on 16 vCPUs (AMD EPYC).", "r²SCAN+SOC single point with band energies (48 atoms, 24 k-points, with a search for the band edges over many further k-points): 17 s on 16 vCPUs (AMD EPYC).", "Together these used 39 vCPU-minutes.", "Of these, the runs added for a study of the band edges with spin–orbit coupling (methods run: r²SCAN, r²SCAN+SOC) used 15 vCPU-minutes.", "A calculation may also rest on runs that weren't added for it."]}}